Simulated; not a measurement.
{"formula": "BaCaCoO4", "space_group": "P2_1/m", "property": "effective masses", "method": {"name": "r²SCAN+U without spin–orbit coupling or phonons, as the bare bands' conductivity masses, averaged over each edge's carriers at 300 K", "program": "The DFT code and BoltzTraP2 26.3.1"}, "notes": ["A carrier's mass is the harmonic mean over directions.", "The distance to the next band is the least at one k-point, among the states within 0.1 eV of the edge.", "The masses are averaged over magnetic domains.", "The moments are held in their order, which a real crystal may have lost at 300 K. Another order, even of nearly the same energy, can halve or double a heavy mass.", "Values are capped at 50 mₑ. A heavier mass is only rough, and the interpolation's noise can make it far too light.", "These masses can depend strongly on the U, and with the same U two codes differed by a quarter in one of our tests. Real carriers in such a crystal may hop as small polarons, which are left out.", "The remaining notes are on the crystal's structure and ground state.", "In our tests on oxides, the gap in r²SCAN with a U missed measured ones by 0.5 eV on average, and was about as often too wide as too narrow.", "r²SCAN+U can choose the wrong magnetic order, or give one to a crystal that really has none."], "caution": "Some of these results are doubtful; see the notes after them.", "values": {"electron_mass_mₑ": "over 50", "electron_masses_by_direction_mₑ": {"at 15° from a": "over 50", "along b": "over 50", "at 15° from the normal to the ab plane": "over 50"}, "electron_density_of_states_mass_mₑ": 28, "effective_density_of_conduction_states_at_300_K_per_cm3": 3.8e+21, "distance_to_the_next_conduction_band_of_its_spin_eV": 0.0, "hole_mass_mₑ": 27, "hole_masses_by_direction_mₑ": {"at 5° from c": 23, "along b": 26, "at 5° from the normal to the bc plane": 33}, "hole_density_of_states_mass_mₑ": 19, "effective_density_of_valence_states_at_300_K_per_cm3": 2e+21, "distance_to_the_next_valence_band_of_its_spin_eV": 0.0}, "structure": {"cell": {"a": 5.673, "b": 5.771, "c": 7.158, "beta": 108.22}, "sites": [["Ba", "2e", 0.2196, 0.25, 0.4317], ["Ca", "2e", 0.3014, 0.25, 0.9589], ["Co", "2e", 0.7483, 0.25, 0.8246], ["O", "2e", 0.9388, 0.25, 0.6661], ["O", "2e", 0.9458, 0.25, 0.0687], ["O", "4f", 0.4675, 0.5115, 0.219]], "relaxed_in": "r²SCAN+U (U = 2.3 eV on Co)", "starting_structure": "a calculated one from the Alexandria database"}, "ground_state": {"method": "r²SCAN+U", "program": "dft", "energy_above_hull_meV_per_atom": 99, "magnetic_order": "antiferromagnetic"}, "notes_on_the_results": {"notes": ["Electrons: 56 mₑ at 15° from a, 81 along b and 180 at 15° from the normal to the ab plane, with a harmonic mean of 84. Their density-of-states mass, with all bands and valleys, is 28.4 mₑ. At the edge's own wavevector, the next band of its spin lies 0.04 eV higher. Among the states within 0.1 eV of the edge, that vertical distance falls to zero.", "The gap of these bands, 1.91 eV, is well under HSE06's, 3.25, but HSE06 can overstate the gaps of such compounds, so either may be the nearer.", "The magnetic cell is twice as large as the crystal's primitive cell. That folds the bands, so the next band can be the same one, brought from another wavevector."], "on_the_method": {"known_error": "We have no test on magnets or on bands as narrow as its electrons' and holes', whose masses depend strongly on the functional and the U, and whose real carriers often hop as small polarons."}}, "run_times": {"this_property": ["r²SCAN+U single point with band energies, 6 runs (28 atoms, 100 k-points, spin-polarised): from 49 s (bands at 2 k-points) to 3.6 min (bands at 320 k-points) on 16 vCPUs (AMD EPYC), summing to 12 min.", "BoltzTraP2, band interpolation and Boltzmann transport (28 atoms, 24 bands, 329 irreducible k-points): 10 s on 4 vCPUs (AMD EPYC).", "Together these used 3.1 vCPU-hours."]}}